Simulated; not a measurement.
{"series": "Responses to fields and strains: Hf0.5Zr0.5O2 with 2n Pr on cation sites and n anion vacancies, in a cell of 32 formula units, stress-free", "what_changes": "the number n", "about": "These values are gathered from the members' own records, and the series may have further members that aren't given here. A pair of members is compared in the methods that have both. The methods disagree on it if two put it in opposite orders, each by more than any stated margin, and it's otherwise too close to tell if one is within that margin. Signs are counted likewise. A percentage is null where the mean size is within the margin. Agreement between methods doesn't show that they're right.", "quantities": [{"quantity": "the polar phase's mean static permittivity", "methods_and_checks": ["DFT, for one domain at 0 K, from structures that the learned potential PET-MAD proposed. Each functional has its own relaxations. Against measurements, the static permittivity of stress-free cells in r²SCAN+rVV10 had errors of −31 to +145% (8 values) in HfO2 and its alloys and −11 to +27% (6 values) in ZrO2 and its alloys."], "members": [{"member": "n = 0 (Hf16Zr16O64)", "r²SCAN+rVV10": 22.9, "r²SCAN": 23.6, "PBEsol": 24.2, "LDA": 22.7, "HSE06": 22.7}, {"member": "n = 1 (Hf15Zr15Pr2O63)", "r²SCAN+rVV10": 23.6, "r²SCAN": 24.4, "PBEsol": 24.9, "LDA": 23.4, "HSE06": 23.5}, {"member": "n = 2 (Hf14Zr14Pr4O62)", "r²SCAN+rVV10": 24.6, "r²SCAN": 25.3, "PBEsol": 26.3, "LDA": 25.0, "HSE06": 24.6}, {"member": "n = 3 (Hf13Zr13Pr6O61)", "note": "In every method the polar cell lies 44% of the way from the pure phase to the tetragonal phase, so its piezoelectric constants can be far from an undistorted one's.", "r²SCAN+rVV10": 26.7, "r²SCAN": 26.0}], "agreement": {"margin": 0.3, "all methods": {"on_each_member's_sign": {"agree": 4, "disagree": 0}, "on_each_pair's_order": {"agree": 6, "disagree": 0}}, "r²SCAN against r²SCAN+rVV10": {"on_each_member's_sign": {"agree": 4, "disagree": 0}, "on_each_pair's_order": {"agree": 6, "disagree": 0}, "mean_difference": 0.375, "mean_absolute_difference_as_percent_of_the_mean_size": 3.0, "mean_absolute_difference_in_changes_between_members_as_percent_of_their_mean_size": 36.3}, "PBEsol against r²SCAN+rVV10": {"on_each_member's_sign": {"agree": 3, "disagree": 0}, "on_each_pair's_order": {"agree": 3, "disagree": 0}, "mean_difference": 1.43, "mean_absolute_difference_as_percent_of_the_mean_size": 6.0, "mean_absolute_difference_in_changes_between_members_as_percent_of_their_mean_size": 23.5}, "LDA against r²SCAN+rVV10": {"on_each_member's_sign": {"agree": 3, "disagree": 0}, "on_each_pair's_order": {"agree": 3, "disagree": 0}, "mean_difference": 0.0, "mean_absolute_difference_as_percent_of_the_mean_size": 1.1, "mean_absolute_difference_in_changes_between_members_as_percent_of_their_mean_size": 35.3}, "HSE06 against r²SCAN+rVV10": {"on_each_member's_sign": {"agree": 3, "disagree": 0}, "on_each_pair's_order": {"agree": 3, "disagree": 0}, "mean_difference": -0.1, "mean_absolute_difference_as_percent_of_the_mean_size": 0.4, "mean_absolute_difference_in_changes_between_members_as_percent_of_their_mean_size": 11.8}}}, {"quantity": "the polar phase's e33, in C/m²", "methods_and_checks": ["DFT, for one domain at 0 K, from structures that the learned potential PET-MAD proposed. Each functional has its own relaxations. Signs are for an axis along the polarisation, as counted from the fluorite structure. This quantity wasn't checked against measurements in HfO2 or ZrO2."], "members": [{"member": "n = 0 (Hf16Zr16O64)", "r²SCAN+rVV10": -1.52, "r²SCAN": -1.37, "PBEsol": -1.44, "LDA": -1.61, "HSE06": -1.35}, {"member": "n = 1 (Hf15Zr15Pr2O63)", "r²SCAN+rVV10": -1.6, "r²SCAN": -1.43, "PBEsol": -1.51, "LDA": -1.72, "HSE06": -1.38}, {"member": "n = 2 (Hf14Zr14Pr4O62)", "r²SCAN": -0.94, "PBEsol": -0.96, "LDA": -1.27, "HSE06": -0.89}, {"member": "n = 3 (Hf13Zr13Pr6O61)", "note": "In every method the polar cell lies 44% of the way from the pure phase to the tetragonal phase, so its piezoelectric constants can be far from an undistorted one's.", "r²SCAN": -0.25}]}, {"quantity": "the polar phase's d33 with its plane clamped, in pm/V", "methods_and_checks": ["DFT, for one domain at 0 K, from structures that the learned potential PET-MAD proposed. Each functional has its own relaxations. Signs are for an axis along the polarisation, as counted from the fluorite structure. This quantity wasn't checked against measurements in HfO2 or ZrO2."], "members": [{"member": "n = 0 (Hf16Zr16O64)", "r²SCAN+rVV10": -3.88, "r²SCAN": -3.48, "PBEsol": -3.82, "LDA": -4.16, "HSE06": -3.32}, {"member": "n = 1 (Hf15Zr15Pr2O63)", "r²SCAN+rVV10": -4.53, "r²SCAN": -4.01, "PBEsol": -4.4, "LDA": -4.87, "HSE06": -3.72}, {"member": "n = 2 (Hf14Zr14Pr4O62)", "r²SCAN": -2.48, "PBEsol": -2.55, "LDA": -3.45, "HSE06": -2.32}, {"member": "n = 3 (Hf13Zr13Pr6O61)", "note": "In every method the polar cell lies 44% of the way from the pure phase to the tetragonal phase, so its piezoelectric constants can be far from an undistorted one's.", "r²SCAN": -0.67}]}, {"quantity": "the tetragonal phase's mean static permittivity", "methods_and_checks": ["DFT, for one domain at 0 K, from structures that the learned potential PET-MAD proposed. Each functional has its own relaxations. Against measurements, the static permittivity of stress-free cells in r²SCAN+rVV10 had errors of −31 to +145% (8 values) in HfO2 and its alloys and −11 to +27% (6 values) in ZrO2 and its alloys."], "members": [{"member": "n = 0 (Hf16Zr16O64)", "r²SCAN+rVV10": 60.2, "r²SCAN": 77.3, "PBEsol": 63.4, "LDA": 46.2, "HSE06": 62.9}, {"member": "n = 1 (Hf15Zr15Pr2O63)", "note": "In every method the tetragonal cell has distorted with the cell's own period, and only 69 to 72% of the Hf and Zr that could have eight bonds keep them. That can halve its permittivity.", "r²SCAN+rVV10": 53.0, "PBEsol": 52.8, "LDA": 42.7}, {"member": "n = 2 (Hf14Zr14Pr4O62)", "note": "In r²SCAN+rVV10, r²SCAN and PBEsol the tetragonal cell has distorted with the cell's own period, and only 52 to 76% of the Hf and Zr that could have eight bonds keep them. That can halve its permittivity. The tetragonal phase's atoms moved further after its cell was relaxed, which leaves a stress of 0.6 GPa in r²SCAN.", "r²SCAN+rVV10": 36.8, "r²SCAN": 33.2, "PBEsol": 39.3, "LDA": 34.1, "HSE06": 49.2}, {"member": "n = 3 (Hf13Zr13Pr6O61)", "note": "In r²SCAN+rVV10 it's nearer to the cubic phase than to the tetragonal one. In every method the tetragonal cell has distorted with the cell's own period, and only 31 to 37% of the Hf and Zr that could have eight bonds keep them. That can halve its permittivity. In r²SCAN+rVV10 the tetragonal cell would deform if it were wholly free, so its permittivity is only that of a held cell. The other methods weren't tested for that. The tetragonal phase's atoms moved further after its cell was relaxed, which leaves a stress of 0.6 GPa in PBEsol.", "PBEsol": 29.6, "LDA": 27.3, "HSE06": 28.9}]}, {"quantity": "the monoclinic phase's mean static permittivity", "methods_and_checks": ["DFT, for one domain at 0 K, from structures that the learned potential PET-MAD proposed. Each functional has its own relaxations. Against measurements, the static permittivity of stress-free cells in r²SCAN+rVV10 had errors of −31 to +145% (8 values) in HfO2 and its alloys and −11 to +27% (6 values) in ZrO2 and its alloys."], "members": [{"member": "n = 0 (Hf16Zr16O64)", "r²SCAN+rVV10": 18.5, "r²SCAN": 18.8, "PBEsol": 19.4, "LDA": 18.5, "HSE06": 18.1}, {"member": "n = 1 (Hf15Zr15Pr2O63)", "r²SCAN+rVV10": 18.7, "r²SCAN": 19.2, "PBEsol": 19.6, "LDA": 18.6, "HSE06": 18.5}, {"member": "n = 2 (Hf14Zr14Pr4O62)", "r²SCAN+rVV10": 19.1, "r²SCAN": 19.6, "PBEsol": 19.9, "LDA": 18.8, "HSE06": 18.9}, {"member": "n = 3 (Hf13Zr13Pr6O61)", "note": "In r²SCAN and HSE06 the monoclinic cell lies 26 to 28% of the way from the pure phase to the tetragonal phase, so its permittivity can be far from an undistorted one's.", "r²SCAN+rVV10": 19.4, "r²SCAN": 20.1, "PBEsol": 20.1, "LDA": 18.9, "HSE06": 19.7}], "agreement": {"margin": 0.2, "all methods": {"on_each_member's_sign": {"agree": 4, "disagree": 0}, "on_each_pair's_order": {"agree": 3, "disagree": 0, "too_close_to_tell": 3}}, "r²SCAN against r²SCAN+rVV10": {"on_each_member's_sign": {"agree": 4, "disagree": 0}, "on_each_pair's_order": {"agree": 5, "disagree": 0, "too_close_to_tell": 1}, "mean_difference": 0.5, "mean_absolute_difference_as_percent_of_the_mean_size": 2.6, "mean_absolute_difference_in_changes_between_members_as_percent_of_their_mean_size": 38.7}, "PBEsol against r²SCAN+rVV10": {"on_each_member's_sign": {"agree": 4, "disagree": 0}, "on_each_pair's_order": {"agree": 4, "disagree": 0, "too_close_to_tell": 2}, "mean_difference": 0.825, "mean_absolute_difference_as_percent_of_the_mean_size": 4.4, "mean_absolute_difference_in_changes_between_members_as_percent_of_their_mean_size": 22.6}, "LDA against r²SCAN+rVV10": {"on_each_member's_sign": {"agree": 4, "disagree": 0}, "on_each_pair's_order": {"agree": 3, "disagree": 0, "too_close_to_tell": 3}, "mean_difference": -0.225, "mean_absolute_difference_as_percent_of_the_mean_size": 1.2, "mean_absolute_difference_in_changes_between_members_as_percent_of_their_mean_size": 54.8}, "HSE06 against r²SCAN+rVV10": {"on_each_member's_sign": {"agree": 4, "disagree": 0}, "on_each_pair's_order": {"agree": 5, "disagree": 0, "too_close_to_tell": 1}, "mean_difference": -0.125, "mean_absolute_difference_as_percent_of_the_mean_size": 1.5, "mean_absolute_difference_in_changes_between_members_as_percent_of_their_mean_size": 67.7}}}]}